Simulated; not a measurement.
{"formula": "Na2SrGdF8", "space_group": "I-4m2", "property": "Bader charges", "method": {"name": "r²SCAN, with Bader's analysis of the density", "program": "our DFT code", "known_error": "In our tests on over 100 crystals, our DFT code's and VASP's mean charges of an element differed by 0.01 e in the median, and by about 0.3 e at most, in perchlorates, where our DFT code's match a calculation with all the electrons."}, "notes": ["A Bader charge is not an oxidation state: in a salt it's usually smaller, and in an alloy it also counts how the atoms share the space.", "Our own script averages the atoms' charges, and gives any maximum of the density on a bond between two like atoms of a non-metal or metalloid to those atoms.", "Electrons between the atoms, as in an electride, count as an atom's unless the density has a maximum there.", "The remaining notes are on the crystal's structure and ground state.", "Without a U, r²SCAN can turn an insulating oxide or halide with moments into a metal.", "r²SCAN can choose the wrong magnetic order in a metal."], "caution": "The crystal's structure or ground state is in some doubt; see the notes after the results.", "structure": {"cell": {"a": 5.504, "c": 11.239}, "sites": [["Na", "2a", 0, 0, 0], ["Na", "2c", 0, 0.5, 0.25], ["Sr", "2b", 0, 0, 0.5], ["Gd", "2d", 0, 0.5, 0.75], ["F", "16j", 0.2365, 0.2584, 0.8684]], "relaxed_in": "r²SCAN", "starting_structure": "a calculated one from the Alexandria database"}, "values": {"mean_charges_e": {"Na": 0.91, "Sr": 1.72, "Gd": 2.43, "F": -0.75}, "mean_basin_volumes_Å3": {"Na": 8.3, "Sr": 15.9, "Gd": 13.5, "F": 15.4}}, "ground_state": {"method": "r²SCAN", "program": "our DFT code", "energy_above_hull_meV_per_atom": 67, "magnetic_order": "ferromagnetic", "kind_of_order_is_decided_in_this_method": false}, "notes_on_the_results": {"notes": ["The remaining notes are on the crystal's structure and ground state.", "The magnetic order is undecided, since the lowest states are too close to rank with confidence.", "The ground state's Fermi level lies about 0.3 eV below a gap of about 5.3 eV, with 1 hole between them for every 12 atoms."]}, "run_times": {"this_property": ["Our DFT code, r²SCAN single point with Bader charges (12 atoms, 1,024 k-points, spin-polarised): 71 s on 16 vCPUs (Intel Xeon)."]}}